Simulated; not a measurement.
{"formula": "C7H8S", "space_group": "P2_1/c", "property": "orbital make-up of the electronic states", "method": {"name": "r²SCAN+rVV10, with Löwdin's projections of the states", "program": "our DFT code", "known_error": "In our tests on 61 crystals, our DFT code and VASP agreed within 0.05 eV on a centre and 1 point on a share nine times in ten, but another choice of orbitals often changes a share by 10 to 60% of itself, and typically moves a centre by 0.1 eV, or by 0.3 for an early metal's d and 0.7 for a metal's p."}, "notes": ["Our DFT code projects the states on free atoms' orbitals, made orthogonal by Löwdin's method, and our own script averages over energy, so counts and shares are approximate.", "A shell's centre is the mean energy of the middle 80% of its filled states, over all its element's atoms, and its marks are the means around their 10% and 90% points. Its count includes its share of the bonds, so a formally empty shell has one too.", "Energies are from the valence-band top, and states are counted down to −12 eV, or −17 for C 2p and S 3p. A shell may have gaps between its marks, so its centre is a mean and needn't be a level. Weight in a distant band can pull a mark far out, and the centre too.", "The shares of the highest filled and the lowest empty state are means over any states that are degenerate with them. Those within 0.3 eV can differ, since a flatter band nearby can outweigh that state.", "The rest of the states lies in shells that aren't named, such as most elements' outer s, or in no orbital, as between the atoms.", "The remaining notes are on the crystal's structure and ground state.", "In a crystal of molecules, the gap in r²SCAN+rVV10 was typically 35 to 45% narrower than by G₀W₀ in our tests."], "values": {"filled_shells": {"C 2p": {"electrons_per_atom": 3.1, "centre_eV": null, "lower_mark_eV": null, "upper_mark_eV": -1.0}, "H 1s": {"electrons_per_atom": 0.7, "centre_eV": -5.69, "lower_mark_eV": -10.3, "upper_mark_eV": -2.9}, "S 3p": {"electrons_per_atom": 4.3, "centre_eV": -2.37, "lower_mark_eV": -6.3, "upper_mark_eV": -0.2}}, "shares_within_0.3_eV_of_the_valence_band_top_percent": {"S 3p": 70, "C 2p": 26, "H 1s": 2, "the rest": 1}, "shares_within_0.3_eV_of_the_conduction_band_bottom_percent": {"C 2p": 84, "S 3p": 6, "H 1s": 2, "the rest": 8}, "shares_of_the_highest_filled_state_percent": {"S 3p": 67, "C 2p": 30, "H 1s": 2, "the rest": 1}, "shares_of_the_lowest_empty_state_percent": {"C 2p": 88, "S 3p": 2, "H 1s": 1, "the rest": 8}}, "structure": {"cell": {"a": 5.405, "b": 14.42, "c": 8.755, "beta": 116.89}, "sites": [["C", "4e", 0.0327, 0.1149, 0.412], ["C", "4e", 0.0623, 0.1803, 0.1675], ["C", "4e", 0.1798, 0.164, 0.3426], ["C", "4e", 0.2043, 0.648, 0.4405], ["C", "4e", 0.2341, 0.5838, 0.1939], ["C", "4e", 0.3292, 0.6616, 0.6305], ["C", "4e", 0.3522, 0.6006, 0.3693], ["H", "4e", 0.1244, 0.1015, 0.5483], ["H", "4e", 0.1782, 0.2169, 0.1125], ["H", "4e", 0.1838, 0.5099, 0.6733], ["H", "4e", 0.3049, 0.733, 0.6635], ["H", "4e", 0.3505, 0.5472, 0.1391], ["H", "4e", 0.3879, 0.1883, 0.4258], ["H", "4e", 0.4386, 0.0771, 0.0471], ["H", "4e", 0.4501, 0.1448, 0.8099], ["S", "4e", 0.1574, 0.5938, 0.732]], "relaxed_in": "r²SCAN+rVV10", "starting_structure": "a measured one from the Crystallography Open Database"}, "ground_state": {"method": "r²SCAN+rVV10", "program": "our DFT code", "energy_above_hull_meV_per_atom": 123, "magnetic_order": "none"}, "notes_on_the_results": {"notes": ["Part of C 2p lies far down, among the s bands, which pull its lower mark down to −11.0 eV, and can pull its centre too, which comes out at −5.00 eV, so neither is given as a value.", "The remaining notes are on the crystal's structure and ground state.", "Its volume ends 6% smaller than in the measured structure from which it began. The calculation leaves out thermal and zero-point expansion."]}, "run_times": {"this_property": ["Our DFT code, r²SCAN+rVV10 single point with density of states (64 atoms, 60 k-points, 308-point k-mesh for the density of states): 96 s on 16 vCPUs (AMD EPYC)."]}}